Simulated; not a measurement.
{"series": "Permittivity and gap: perovskite ATiO₃ with 2 Y for A and 1 A vacancy in 8 formula units, in the lowest arrangement found, stress-free", "what_changes": "A", "about": "These values are gathered from the members' own records, and the series may have further members that aren't given here. A pair of members is compared in the methods that have both. The methods disagree on it if two put it in opposite orders, each by more than any stated margin, and it's otherwise too close to tell if one is within that margin. Signs are counted likewise. A percentage is null where the mean size is within the margin. Agreement between methods doesn't show that they're right.", "quantities": [{"quantity": "1000 over the mean static permittivity", "methods_and_checks": [{"for": ["Ba"], "about": "DFT in VASP at 0 K, in small ordered cells, from structures that the learned potential PET-MAD proposed. Each functional has its own relaxations. A ferroelectric cell's permittivity is that of one frozen domain. So a dopant or strain that makes it more polar can lower it here, and yet raise it at room temperature, by bringing the Curie point nearer. No such permittivity has a check against measurements. Of the checks against measurements that bear on such cells, r²SCAN+rVV10 passed 2 and missed 3, as the members' records say. It missed the check of changes with doping and alloying. A doped cell is one arrangement in one shape of cell, either of which can decide the sign of a change."}, {"for": ["Ca"], "about": "DFT in VASP at 0 K, in small ordered cells, from structures that the learned potential PET-MAD proposed. Each functional has its own relaxations. A ferroelectric cell's permittivity is that of one frozen domain. So a dopant or strain that makes it more polar can lower it here, and yet raise it at room temperature, by bringing the Curie point nearer. No such permittivity has a check against measurements. Of the checks against measurements that bear on such cells, r²SCAN+rVV10 passed 2 and missed 3, as the members' records say. It missed the check of changes with doping and alloying. A doped cell is one arrangement in one shape of cell, either of which can decide the sign of a change. Undoped CaTiO₃'s permittivity in r²SCAN+rVV10 is about 290 to 590 along its axes, against a measured 170 at room temperature (quoted by Železný and others)."}, {"for": ["Sr"], "about": "DFT in VASP at 0 K, in small ordered cells, from structures that the learned potential PET-MAD proposed. Each functional has its own relaxations. A ferroelectric cell's permittivity is that of one frozen domain. So a dopant or strain that makes it more polar can lower it here, and yet raise it at room temperature, by bringing the Curie point nearer. No such permittivity has a check against measurements. Of the checks against measurements that bear on such cells, r²SCAN+rVV10 passed 2 and missed 3, as the members' records say. It missed the check of changes with doping and alloying. A doped cell is one arrangement in one shape of cell, either of which can decide the sign of a change. Undoped SrTiO₃ is slightly ferroelectric here in r²SCAN+rVV10 and PBEsol, but not in the LDA, so a change that undoes this can raise its permittivity. The real crystal isn't polar even when cold, because of its ions' quantum motion, which is left out here."}], "members": [{"member": "Ba", "note": "By formal charges, its ions' shifts give a polarisation in µC/cm² of 52.9 in r²SCAN+rVV10, 54.8 in PBEsol and 46.8 in the LDA. Its own record lists a doubt.", "r²SCAN+rVV10": 24.6, "PBEsol": 24.6, "LDA": 22.8}, {"member": "Ca", "note": "As the cell repeats, its added Y atoms form endless rows of sites under 4 Å apart. By formal charges, its ions' shifts give a polarisation in µC/cm² of 19.3 in r²SCAN+rVV10, 20.1 in PBEsol and 17.2 in the LDA. Its own record lists a doubt.", "r²SCAN+rVV10": 9.7, "PBEsol": 8.7, "LDA": 12.1}, {"member": "Sr", "note": "By formal charges, its ions' shifts give a polarisation in µC/cm² of 40.3 in r²SCAN+rVV10, 42.7 in PBEsol and 37.8 in the LDA. Its own record lists a doubt.", "r²SCAN+rVV10": 16.7, "PBEsol": 16.5, "LDA": 17.0}], "agreement": {"margin": 0.4, "all methods": {"on_each_member's_sign": {"agree": 3, "disagree": 0}, "on_each_pair's_order": {"agree": 3, "disagree": 0}}, "PBEsol against r²SCAN+rVV10": {"on_each_member's_sign": {"agree": 3, "disagree": 0}, "on_each_pair's_order": {"agree": 3, "disagree": 0}, "mean_difference": -0.4, "mean_absolute_difference_as_percent_of_the_mean_size": 2.4, "mean_absolute_difference_in_changes_between_members_as_percent_of_their_mean_size": 6.7}, "LDA against r²SCAN+rVV10": {"on_each_member's_sign": {"agree": 3, "disagree": 0}, "on_each_pair's_order": {"agree": 3, "disagree": 0}, "mean_difference": 0.3, "mean_absolute_difference_as_percent_of_the_mean_size": 8.8, "mean_absolute_difference_in_changes_between_members_as_percent_of_their_mean_size": 28.2}}}, {"quantity": "the permittivity between fields of ±1 MV/cm along the most polarisable axis", "methods_and_checks": ["DFT in VASP at 0 K, in small ordered cells, from structures that the learned potential PET-MAD proposed. Each functional has its own relaxations. Of the checks against measurements that bear on such cells, r²SCAN+rVV10 passed none and missed 1, as the members' records say. A doped cell is one arrangement in one shape of cell, either of which can decide the sign of a change."], "members": [{"member": "Ba", "note": "Its own record lists a doubt.", "r²SCAN+rVV10": 52.3, "PBEsol": 51.9, "LDA": 55.7}, {"member": "Ca", "note": "As the cell repeats, its added Y atoms form endless rows of sites under 4 Å apart. Its own record lists a doubt.", "r²SCAN+rVV10": 115.0, "PBEsol": 124.0, "LDA": 92.4}, {"member": "Sr", "note": "Its own record lists a doubt.", "r²SCAN+rVV10": 76.7, "PBEsol": 78.1, "LDA": 74.4}], "agreement": {"margin": 2.8, "all methods": {"on_each_member's_sign": {"agree": 3, "disagree": 0}, "on_each_pair's_order": {"agree": 3, "disagree": 0}}, "PBEsol against r²SCAN+rVV10": {"on_each_member's_sign": {"agree": 3, "disagree": 0}, "on_each_pair's_order": {"agree": 3, "disagree": 0}, "mean_difference": 3.33, "mean_absolute_difference_as_percent_of_the_mean_size": 4.4, "mean_absolute_difference_in_changes_between_members_as_percent_of_their_mean_size": 15.0}, "LDA against r²SCAN+rVV10": {"on_each_member's_sign": {"agree": 3, "disagree": 0}, "on_each_pair's_order": {"agree": 3, "disagree": 0}, "mean_difference": -7.17, "mean_absolute_difference_as_percent_of_the_mean_size": 11.6, "mean_absolute_difference_in_changes_between_members_as_percent_of_their_mean_size": 41.5}}}, {"quantity": "the gap, in eV", "methods_and_checks": ["DFT in VASP at 0 K, in small ordered cells, from structures that the learned potential PET-MAD proposed. Each functional has its own relaxations, but for the hybrids and any G₀W₀, which are on the r²SCAN+rVV10 structures. Of the checks against measurements that bear on such cells, HSE06 passed 1 and missed none, as the members' records say. A doped cell is one arrangement in one shape of cell, either of which can decide the sign of a change."], "members": [{"member": "Ba", "note": "Its own record lists a doubt.", "r²SCAN+rVV10": 2.34, "PBEsol": 1.94, "LDA": 1.9, "HSE06": 3.5, "dielectric-dependent hybrid": 3.59}, {"member": "Ca", "note": "As the cell repeats, its added Y atoms form endless rows of sites under 4 Å apart. Its own record lists a doubt.", "r²SCAN+rVV10": 2.98, "PBEsol": 2.59, "LDA": 2.58, "HSE06": 4.14, "dielectric-dependent hybrid": 4.1}, {"member": "Sr", "note": "Its own record lists a doubt.", "r²SCAN+rVV10": 2.32, "PBEsol": 1.93, "LDA": 1.89, "HSE06": 3.47, "dielectric-dependent hybrid": 3.51}], "agreement": {"margin": 0.02, "all methods": {"on_each_member's_sign": {"agree": 3, "disagree": 0}, "on_each_pair's_order": {"agree": 2, "disagree": 0, "too_close_to_tell": 1}}, "PBEsol against r²SCAN+rVV10": {"on_each_member's_sign": {"agree": 3, "disagree": 0}, "on_each_pair's_order": {"agree": 2, "disagree": 0, "too_close_to_tell": 1}, "mean_difference": -0.393, "mean_absolute_difference_as_percent_of_the_mean_size": 15.4, "mean_absolute_difference_in_changes_between_members_as_percent_of_their_mean_size": 1.5}, "LDA against r²SCAN+rVV10": {"on_each_member's_sign": {"agree": 3, "disagree": 0}, "on_each_pair's_order": {"agree": 2, "disagree": 0, "too_close_to_tell": 1}, "mean_difference": -0.423, "mean_absolute_difference_as_percent_of_the_mean_size": 16.6, "mean_absolute_difference_in_changes_between_members_as_percent_of_their_mean_size": 6.1}, "HSE06 against r²SCAN+rVV10": {"on_each_member's_sign": {"agree": 3, "disagree": 0}, "on_each_pair's_order": {"agree": 2, "disagree": 0, "too_close_to_tell": 1}, "mean_difference": 1.16, "mean_absolute_difference_as_percent_of_the_mean_size": 45.4, "mean_absolute_difference_in_changes_between_members_as_percent_of_their_mean_size": 1.5}, "dielectric-dependent hybrid against r²SCAN+rVV10": {"on_each_member's_sign": {"agree": 3, "disagree": 0}, "on_each_pair's_order": {"agree": 2, "disagree": 0, "too_close_to_tell": 1}, "mean_difference": 1.19, "mean_absolute_difference_as_percent_of_the_mean_size": 46.6, "mean_absolute_difference_in_changes_between_members_as_percent_of_their_mean_size": 19.7}}}]}